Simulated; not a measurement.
{"formula": "Ni2B", "space_group": "I4/mcm", "property": "barrier to an atom's migration", "of": {"atom": "Ni", "mechanism": "vacancy", "path": "the easiest that leads in all three directions"}, "method": {"name": "r²SCAN in a supercell, on paths from nudged elastic bands in the learned potential PET-MAD", "program": "The DFT code, with UPET 0.3.1 and ASE 3.30 for the paths"}, "notes": ["The barrier is the least energy, above the lowest form of one isolated vacancy, at which the hops that were found join into one network in three directions. The energy to make the vacancy, its binding to other defects, and zero-point motion are left out.", "The supercell has 48 atoms and repeats every 8.1 Å, with the crystal's lattice held. The vacancy is neutral, since the crystal is a metal.", "The potential's own figures and the size corrections come from structures that the learned potential PET-MAD relaxed and DFT didn't. The potential was trained on r²SCAN.", "Each energy has its own size correction, for the strain between the defect and its periodic copies, which the potential finds in a cell of 288 atoms.", "The search follows a limited number of forms and hops, and can miss a lower path.", "Fixed settings of the search for hops, unless a run says otherwise: BFGS relaxes the defect's forms to 0.015 eV/Å or for 150 steps, whichever comes first. Each hop is first relaxed halfway along, in up to 5 of the roomiest ways past the atoms in between. Only hops that may bear on a barrier, and a few more, get a band, by one of those ways. Another way gets one only if its middle lies below that band's top, so a lower way can be missed. A band starts with 5 to 9 images between its ends, and has springs of 1 eV/Å² and the improved tangent. FIRE moves it to 0.3 eV/Å or for 25 steps, and then, with its top image climbing and looser limits for the others, to 0.04 eV/Å or for 80 steps. A band that passes a resting place is split there. A top image that hasn't settled is then moved on its own, by BFGS. A hop is given up if its ends relax to other places, if over 0.12 eV/Å is left on its top image, or if an atom jumps over 2.2 Å between images. In a larger cell BFGS relaxes each form and saddle to 0.01 eV/Å or for 110 steps, with a saddle kept from moving along its band. Any band still running 120 minutes into the search is stopped, and so is any relaxation at 180 minutes.", "Fixed settings of DFT's correction of a hop: it takes up to 10 quasi-Newton steps, which start from the potential's force constants and move no atom over 0.2 Å. They end once the next is predicted to change the energy by under 0.02 eV, or 0.06 after the last that is allowed, and that change is added. A saddle whose first forces reach 0.15 eV/Å (rms) is also tested by a step off it, if any step is left."], "caution": "The crystal's structure or ground state is in some doubt; see the notes after the results.", "structure": {"cell": {"a": 4.927, "c": 4.215}, "sites": [["Ni", "8h", 0.169, 0.669, 0], ["B", "4a", 0, 0, 0.25]], "relaxed_in": "r²SCAN", "starting_structure": "a measured one from the Crystallography Open Database"}, "values": {"barrier_in_all_three_directions_eV": 1.45, "hops_calculated_in_DFT": [{"between": "two Ni sites", "length_Å": 2.39, "saddle_above_the_lowest_form_eV": 1.26}, {"between": "two Ni sites", "length_Å": 2.59, "direction": "in the ab plane", "saddle_above_the_lowest_form_eV": 1.45}], "neighbours_of_the_moving_atom": {"at_the_limiting_saddle": "2 B at 1.87 Å and 5 Ni at 2.31 to 2.67 Å", "nearest_other_atom_there": "B at 2.59 Å", "nearest_B_there_had_they_not_moved": "1.54 Å", "nearest_B_when_it_is_on_its_lattice_site": "4 at 2.11 Å"}, "size_correction_in_the_barrier_eV": 0.01, "by_the_learned_potential_alone": {"barrier_in_all_three_directions_eV": 1.49, "energies_along_the_limiting_hop_without_size_correction_eV": [0.0, 0.35, 1.06, 1.49, 1.08, 0.36, 0.0], "limiting_hop_bows_by_Å": 0.2}}, "ground_state": {"method": "r²SCAN", "program": "dft", "energy_above_hull_meV_per_atom": 0, "magnetic_order": "none"}, "notes_on_the_results": {"notes": ["For the lowest vacancy and the other saddle, DFT's energy is that of a structure which the potential relaxed and DFT didn't, since DFT's forces on it were already small.", "On the potential's vacancy and saddle, r²SCAN found forces of 0.08 eV/Å (rms). Relaxing the saddle in r²SCAN moved atoms by up to 0.03 Å. That took 1 step for the saddle.", "Of 5 candidate hops, the potential has a finished band for 3. With no correction for the cell's size, it has the limiting hop's top at 1.49 eV. The lowest hop that this calculation left to the potential is one of 2.35 Å along ⟨110⟩, with its top at 1.06 eV. Those with no finished band include one of 2.69 Å in the bc plane, whose roughly relaxed middle lies at 2.64 eV.", "The easiest path, which crosses the crystal in the (110) plane, takes 1.26 eV, by a calculation that rests partly on structures which only the potential relaxed.", "In the supercell the potential has 1.34 eV for the saddle that limits its own easiest path, and on the same structures, with no atom moved, a second potential, PET-OMat, has 1.30 eV.", "The remaining notes are on the crystal's structure and ground state.", "Learned potentials relaxed some other structures of this formula and put them higher, and DFT didn't calculate them, so one may still be lower."]}, "run_times": {"this_property": ["The learned potential PET-MAD, relaxations and nudged elastic bands for a vacancy's hops, then single points of the smaller cell in PET-OMat (47 atoms, at least 3 paths, minima and saddles relaxed again with 287 atoms): 2.3 min on 16 vCPUs (AMD EPYC).", "The learned potential PET-MAD, finite-difference Hessian to precondition DFT's steps, 3 runs (47 atoms): 28 to 31 s each on 4 vCPUs (Intel Xeon), summing to 89 s.", "r²SCAN single point, 4 runs (47 atoms, 5×5×5 k-mesh): 42 to 76 s each on 16 vCPUs (AMD EPYC), summing to 4.0 min.", "Together these used 1.8 vCPU-hours."]}}